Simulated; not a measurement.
{"formula": "La3Mg7Ag2", "space_group": "R-3m", "property": "electric field gradients and quadrupole couplings", "method": {"name": "r²SCAN", "program": "dft", "known_error": "In our tests on 74 crystals, 83 quadrupole couplings of various elements lay typically 10% from the measured ones, and within 25% four times in five, though small ones can be far off."}, "notes": ["The gradients are for atoms at rest. Vzz is the tensor's principal value of largest size. A coupling is the size of eQVzz/h, for the isotope's tabulated quadrupole moment Q (Stone, IAEA, INDC(NDS)-0833, 2021). A site's number counts its element's sites in the structure's order."], "caution": "Some of these results are doubtful; see the notes after them.", "values": {"sites": {"La1": {"Vzz_1e21_V_per_m2": 4.44, "asymmetry": 0.0, "Vzz_axis": "along c", "isotope": "139La", "quadrupole_coupling_size_MHz": 22.1, "highest_NQR_line_MHz": 4.74}, "La2": {"Vzz_1e21_V_per_m2": -6.73, "asymmetry": 0.0, "Vzz_axis": "along c", "isotope": "139La", "quadrupole_coupling_size_MHz": 33.5, "highest_NQR_line_MHz": 7.19}, "Mg1": {"Vzz_1e21_V_per_m2": 0.72, "asymmetry": 0.0, "isotope": "25Mg", "quadrupole_coupling_size_MHz": 3.45, "highest_NQR_line_MHz": 1.03}, "Mg2": {"Vzz_1e21_V_per_m2": -0.46, "asymmetry": 0.34, "isotope": "25Mg", "quadrupole_coupling_size_MHz": 2.19, "highest_NQR_line_MHz": 0.644}, "Ag": {"Vzz_1e21_V_per_m2": -3.7, "asymmetry": 0.0}}}, "structure": {"cell": {"a": 6.08, "c": 28.965}, "sites": [["La", "3a", 0, 0, 0], ["La", "6c", 0, 0, 0.1459], ["Mg", "3b", 0, 0, 0.5], ["Mg", "18h", 0.1659, 0.8341, 0.2561], ["Ag", "6c", 0, 0, 0.3339]], "relaxed_in": "r²SCAN", "starting_structure": "a calculated one from the Alexandria database"}, "ground_state": {"method": "r²SCAN", "program": "dft", "energy_above_hull_meV_per_atom": 36, "magnetic_order": "none"}, "notes_on_the_results": {"notes": ["At Mg1, Mg2 and Ag, a coarser mesh of k-points may change the gradient by up to a quarter, or by 0.04 × 10²¹ V/m² where it is small."]}, "run_times": {"this_property": ["r²SCAN single point with electric field gradients (12 atoms, 784 k-points): 13 s on 16 vCPUs (AMD EPYC).", "r²SCAN single point with electric field gradients (12 atoms, 320 k-points): 18 s on 4 vCPUs (AMD EPYC).", "Together these used 4.7 vCPU-minutes."]}}